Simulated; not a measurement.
{"material": "amorphous Ga₂Hf₂O₇ on GaN", "family": "amorphous insulators on GaN and silicon carbide", "design": {"channel": "GaN", "host": "Hf", "guest": "Ga", "share": 0.5, "nitrogen": 0}, "what": "band alignment of amorphous Ga₂Hf₂O₇ on GaN(0001)", "method": "The line-up is the mean of 10 stacks in r²SCAN, and the insulator's edges are the median of 6 vibrating cells in dielectric-dependent PBE0. All were quenched with the learned potential PET-MAD. The channel's edges are HSE06's, with spin–orbit coupling. The code is our DFT code, but for the channel's lattice and spin–orbit shift and the permittivity, which are VASP's. The interfaces are abrupt, with no interlayer. A stack has a gap if r²SCAN gives it over 0.3 eV at its one k-point. The others are averaged in, and the barriers are unsound if they are the majority. The optical permittivity is from r²SCAN in VASP.", "check_against_measurements": {"summary": "Barriers for holes were compared with 18 photoemission values from three groups, mostly of simple oxides on GaN. A change of insulator within one group's values was 0.63 eV off, against 1.03 eV for predicting no change, but among the metal oxides alone it was hardly better than predicting no change. Barriers for electrons failed the same check (1.6 eV off, no better than no change), and oxynitrides, the interface's own dipole and the other properties are unchecked.", "properties": {"barrier for holes": {"bar": "missed, with an error in a change of 0.63 eV, where 0.5 was allowed and predicting no change gives 1.03", "least_change_taken_as_resolved": "0.65 eV"}}, "failed": {"barrier for electrons": "an error in a change of 1.63 eV, against a bar of 0.50 and 1.60 for predicting no change"}}, "known_limit": "Against 12 measured cases on GaN and SiC, ten of this method's conduction edges were within about 0.8 eV, as often high as low. MgO's was about 3 eV too low, and that of an oxide of Al and Ti 1.5 eV too high. So a change in the barrier for electrons between insulators was no better than predicting none.", "caveats": ["By our own rule, a cell is partly crystallised if its cations' strongest Bragg peak is over half a perfect crystal's. Glassy ones have 0.15 to 0.4 of it, and some lie between.", "The hybrid's gaps of these glasses can miss those of real films by about 2 eV either way. Silica's is 9.9 eV against a measured 8.9 (Afanas'ev and Stesmans, 2000), and MgO's barriers on GaN are 2.3 eV for holes and 0.1 for electrons, against a measured 1.2 and 2.8 (Supardan and colleagues, 2019)."], "against_photoemission": "This very pair wasn't compared. In the check's Ga₂O₃ on GaN, the insulator's conduction edge over the channel's valence edge is 0.38 eV below one group's measured value, and the barrier for holes is within 0.1 eV of one group's measured value. In the check's HfO₂ on GaN, the barrier for holes is 0.31 eV above the median of 2 series of measurements (whose values span 1.3 eV). This design may miss by another amount.", "percent_of_stacks_with_a_gap": 100.0, "channel_gap_ev": 3.154, "values": {"electron_barrier_ev": 1.56, "hole_barrier_ev": 0.883, "insulator_gap_ev": 5.597, "density_g_cm3": 7.171, "optical_permittivity": 3.766}, "standard_errors_of_sampling": {"electron_barrier_ev": 0.074, "hole_barrier_ev": 0.048, "insulator_gap_ev": 0.079, "density_g_cm3": 0.077, "optical_permittivity": 0.031}, "partly_crystallised_but_counted_with_the_rest": {"stacks": "0 of 10", "cells_of_the_glass": "0 of 6"}, "definitions": "The barrier for holes is the channel's valence edge less the insulator's, and that for electrons is the insulator's conduction edge less the channel's. By our own rule, the glass's valence edge passes over one filled level for every 20 anions, which in oxides usually puts it 0.2 to 0.7 eV under the highest, and with nitrogen can put it further. Its conduction edge passes over up to as many empty levels that are spread over fewer than ten atoms.", "run_times": ["r²SCAN and HSE06 on the channel's crystal in our DFT code (4 atoms): 11 s on 16 vCPUs (Intel Xeon).", "melt, quench and vibrations of the glass with PET-MAD, 6 runs (110 atoms): 1,076 to 1,685 s each on 4 vCPUs (Intel Xeon).", "r²SCAN relaxation of the glass in our DFT code, 6 runs (110 atoms): 216 to 539 s each on 16 vCPUs (AMD EPYC).", "levels of the glass in our DFT code, once with HSE06 and twice with dielectric-dependent PBE0, 6 runs (110 atoms): 463 to 854 s each on 16 vCPUs (AMD EPYC, Intel Xeon).", "melt and quench of the insulator on the channel with PET-MAD, 10 runs (287 atoms): 1,019 to 2,301 s each on 16 vCPUs (AMD EPYC).", "r²SCAN relaxation of the stack in our DFT code, 10 runs (377 atoms): 368 to 725 s each on 16 vCPUs (AMD EPYC, Intel Xeon)."]}